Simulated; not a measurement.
{"formula": "Mn2AgAu9", "space_group": "P4/mmm", "property": "orbital make-up of the electronic states", "method": {"name": "r²SCAN, with Löwdin's projections of the states", "program": "our DFT code", "known_error": "In our tests on 61 crystals, our DFT code and VASP agreed within 0.05 eV on a centre and 1 point on a share nine times in ten, but another choice of orbitals often changes a share by 10 to 60% of itself, and typically moves a centre by 0.1 eV, or by 0.3 for an early metal's d and 0.7 for a metal's p."}, "notes": ["Our DFT code projects the states on free atoms' orbitals, made orthogonal by Löwdin's method, and our own script averages over energy, so counts and shares are approximate.", "A shell's centre is the mean energy of the middle 80% of its filled states, over all its element's atoms, and its marks are the means around their 10% and 90% points. Its count includes its share of the bonds, so a formally empty shell has one too.", "Energies are from the Fermi level, and states are counted down to −12 eV. A shell may have gaps between its marks, so its centre is a mean and needn't be a level. Weight in a distant band can pull a mark far out, and the centre too.", "Densities of states are of both spins, and are converged to about 5%, except beside narrow peaks and in dips. Those at the Fermi level are averaged over about 0.1 eV, so beside a steep edge they take in its tail.", "These states are calculated without spin–orbit coupling, which would split Au 5d.", "The remaining notes are on the crystal's structure and ground state.", "r²SCAN can give a metal moments that are too large, or that the real one lacks, and can choose the wrong order."], "caution": "Some of these results are doubtful; see the notes after them.", "structure": {"cell": {"a": 4.102, "c": 12.254}, "sites": [["Mn", "2g", 0, 0, 0.3329], ["Ag", "1a", 0, 0, 0], ["Au", "1c", 0.5, 0.5, 0], ["Au", "2e", 0, 0.5, 0.5], ["Au", "2h", 0.5, 0.5, 0.335], ["Au", "4i", 0, 0.5, 0.1706]], "relaxed_in": "r²SCAN", "starting_structure": "a calculated one from the Alexandria database"}, "values": {"filled_shells": {"Mn 3d": {"electrons_per_atom": 5.4, "centre_eV": -3.81, "lower_mark_eV": -5.8, "upper_mark_eV": -2.4}, "Ag 4d": {"electrons_per_atom": 9.9, "centre_eV": -4.59, "lower_mark_eV": -6.3, "upper_mark_eV": -2.9}, "Au 5d": {"electrons_per_atom": 9.7, "centre_eV": -4.66, "lower_mark_eV": -6.6, "upper_mark_eV": -2.7}}, "states_at_the_fermi_level_per_eV_per_atom": 0.35, "mean_states_per_eV_per_atom_in_ranges_from_the_fermi_level": {"−1.5 to 0 eV": 0.27, "−0.3 to 0 eV": 0.34, "0 to 0.3 eV": 0.35, "0 to 1.5 eV": 0.43}, "shares_at_the_fermi_level_percent": {"Au 5d": 23, "Mn 3d": 13, "Ag 4d": 1, "the rest": 63}, "states_at_the_fermi_level_per_eV_per_atom_of_its_element": {"Mn 3d": 0.28, "Ag 4d": 0.029, "Au 5d": 0.11}}, "ground_state": {"method": "r²SCAN", "program": "our DFT code", "energy_above_hull_meV_per_atom": 26, "magnetic_order": "antiferromagnetic"}, "notes_on_the_results": {"notes": ["Within 1.5 eV of the Fermi level the density of states, per eV and atom and averaged over about 0.1 eV, is highest (0.67) at the upper end of that range. Within 1.5 eV of the Fermi level it is lowest (0.18) at −0.80 eV.", "The rest of the states lies in shells that aren't named, such as most elements' outer s, or in no orbital, as between the atoms. At the Fermi level it is so large that the named shells are a poor description. Most metals' empty p shells aren't projected on, so their neighbours' counts and shares take in part of that weight.", "The remaining notes are on the crystal's structure and ground state.", "In its magnetic order, a distortion strains the crystal by up to 0.4%, which is averaged out in the structure that is given."]}, "run_times": {"this_property": ["Our DFT code, r²SCAN single point with density of states (24 atoms, 225 k-points, 1,296-point k-mesh for the density of states, spin-polarised): 2.4 min on 16 vCPUs (AMD EPYC)."]}}